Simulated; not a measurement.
{"formula": "SiAs4Te7", "space_group": "P-3m1", "property": "band gap under pressure", "method": {"name": "r²SCAN+rVV10, from cells of slightly less and more volume with the shape and atoms relaxed, at 0 K", "program": "dft", "known_error": "In our tests of r²SCAN on nine mostly stiff crystals without moments, the gap's dE/d ln V was on average 1.0 eV from the measured one and its dE/dP 7 meV per GPa, though a soft crystal's error per GPa can be many times that."}, "notes": ["Its molecules, chains or layers are only weakly bound to one another, so the modulus, and any slope per GPa, is rough.", "The remaining notes are on the crystal's structure and ground state.", "With spin–orbit coupling a gap in r²SCAN+rVV10 is usually too narrow, so it needn't be nearer the real one than the gap without."], "caution": "Some of these results are doubtful; see the notes after them.", "structure": {"cell": {"a": 4.054, "c": 23.081}, "sites": [["Si", "1a", 0, 0, 0], ["As", "2d", "1/3", "2/3", 0.1527], ["As", "2d", "1/3", "2/3", 0.4203], ["Te", "1b", 0, 0, 0.5], ["Te", "2c", 0, 0, 0.2212], ["Te", "2d", "1/3", "2/3", 0.6486], ["Te", "2d", "1/3", "2/3", 0.9291]], "relaxed_in": "r²SCAN+rVV10", "starting_structure": "a calculated one from the Alexandria database"}, "values": {"gap_slope_with_pressure_meV_per_GPa": -118, "gap_slope_with_log_volume_eV": 3.79, "least_direct_gap_slope_with_log_volume_eV": 2.75, "hydrostatic_bulk_modulus_GPa": 32.0}, "ground_state": {"method": "r²SCAN+rVV10", "program": "dft", "energy_above_hull_meV_per_atom": 73, "band_gap_eV": 0.17, "band_gap_with_spin_orbit_eV": 0.0, "magnetic_order": "none"}, "notes_on_the_results": {"notes": ["With 1% less and more volume (steps of 0.01 in ln V), and the shape and atoms relaxed, the pressure changes by +0.34 and −0.30 GPa, which is a bulk modulus of 32.0 GPa. Each 1% of volume changes a by 0.13% and c by 0.73%.", "The r²SCAN+rVV10 gap changes by −41 meV when squeezed and by +35 meV when stretched, so dE/d ln V is 3.79 eV and dE/dP is −118.3 meV per GPa.", "The least direct gap changes by −28 meV when squeezed and by +27 meV when stretched, so its dE/d ln V is 2.75 eV and its dE/dP is −85.9 meV per GPa.", "Its elastic constants give a hydrostatic bulk modulus of 34.0 GPa instead, so the modulus and any slopes are rough.", "Spin–orbit coupling closes the gap in r²SCAN+rVV10, so these values, which leave it out, may be far off.", "The remaining notes are on the crystal's structure and ground state.", "In r²SCAN+rVV10, a gap as narrow as this crystal's is often half the real one, or less."]}, "run_times": {"this_property": ["r²SCAN+rVV10 relaxation in a fixed cell, 5 runs (12 atoms, 144 k-points): from 7 s (1 step) to 15 s (4 steps) on 16 vCPUs (AMD EPYC), summing to 54 s.", "r²SCAN+rVV10 single point with band energies, 3 runs (12 atoms, 144 k-points, bands at 76 k-points): 10 to 12 s each on 16 vCPUs (AMD EPYC), summing to 34 s.", "Together these used 23 vCPU-minutes."]}}